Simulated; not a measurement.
{"series": "exchange with a surface group, as the site's atoms change (reaction: SiH₄(g) + H* → SiH₃* + H₂(g); crystal: Si; face: (001)-2×1; cover of the other sites: H)", "what_changes": "the site's atoms", "about": "These values are gathered from the members' own records, and the series may have further members that aren't given here. A pair of members is compared in the methods that have both. The methods disagree on it if two put it in opposite orders, each by more than any stated margin, and it's otherwise too close to tell if one is within that margin. Signs are counted likewise. A percentage is null where the mean size is within the margin. Agreement between methods doesn't show that they're right.", "quantities": [{"quantity": "the barrier from the lowest earlier minimum on the surface to the saddle, in eV", "methods_and_checks": ["Plane-wave PAW DFT on slabs in the DFT code, with no zero-point terms. A learned potential proposed the structures, r²SCAN+rVV10 converged them, and any other method is a single point on those. This sort of step hasn't been checked against measurements. Where 17 of our saddles' energies from the gas were set against experiments, mostly for small molecules on silicon and metals, r²SCAN+rVV10 was off by 0.38 eV on average (70% of their mean size), and too low in 16. On the same structures the error was 0.30 eV (55%) in rev-vdW-DF2, 0.28 eV (51%) in RPBE. RPBE has no dispersion term, so can put a state that dispersion binds, as it does a large adsorbed molecule, far too high. The methods' agreement is therefore also counted without it. A value “on a cluster” is a hybrid's on the slab, corrected to the named method on a cluster that is cut from it, and so isn't independent of that hybrid's."], "members": [{"member": "at a surface Ge atom next to Ge", "r²SCAN+rVV10": 2.34, "CCSD(T) on a cluster": 2.74, "HSE06-D3(BJ)": 2.34, "rev-vdW-DF2": 2.27, "RPBE": 2.44, "ωB97M-V": 2.72}, {"member": "at a surface Ge atom next to Si", "r²SCAN+rVV10": 2.35, "CCSD(T) on a cluster": 2.74, "HSE06-D3(BJ)": 2.35, "rev-vdW-DF2": 2.28, "RPBE": 2.44, "ωB97M-V": 2.73}, {"member": "at a surface Si atom", "r²SCAN+rVV10": 2.4, "CCSD(T) on a cluster": 2.63, "HSE06-D3(BJ)": 2.47, "rev-vdW-DF2": 2.29, "RPBE": 2.2, "ωB97M-V": 2.57}], "agreement": {"margin": 0.03, "all methods but CCSD(T) on a cluster and RPBE": {"on_each_member's_sign": {"agree": 3, "disagree": 0}, "on_each_pair's_order": {"agree": 0, "disagree": 2, "too_close_to_tell": 1}}, "all methods": {"on_each_member's_sign": {"agree": 3, "disagree": 0}, "on_each_pair's_order": {"agree": 0, "disagree": 2, "too_close_to_tell": 1}}, "HSE06-D3(BJ) against r²SCAN+rVV10": {"on_each_member's_sign": {"agree": 3, "disagree": 0}, "on_each_pair's_order": {"agree": 2, "disagree": 0, "too_close_to_tell": 1}, "mean_difference": 0.0233, "mean_absolute_difference_as_percent_of_the_mean_size": 1.0, "mean_absolute_difference_in_changes_between_members_as_percent_of_their_mean_size": 116.7}, "rev-vdW-DF2 against r²SCAN+rVV10": {"on_each_member's_sign": {"agree": 3, "disagree": 0}, "on_each_pair's_order": {"agree": 0, "disagree": 0, "too_close_to_tell": 3}, "mean_difference": -0.0833, "mean_absolute_difference_as_percent_of_the_mean_size": 3.5, "mean_absolute_difference_in_changes_between_members_as_percent_of_their_mean_size": 66.7}, "ωB97M-V against r²SCAN+rVV10": {"on_each_member's_sign": {"agree": 3, "disagree": 0}, "on_each_pair's_order": {"agree": 0, "disagree": 2, "too_close_to_tell": 1}, "mean_difference": 0.31, "mean_absolute_difference_as_percent_of_the_mean_size": 13.1, "mean_absolute_difference_in_changes_between_members_as_percent_of_their_mean_size": 350.0}, "CCSD(T) on a cluster against r²SCAN+rVV10": {"on_each_member's_sign": {"agree": 3, "disagree": 0}, "on_each_pair's_order": {"agree": 0, "disagree": 2, "too_close_to_tell": 1}, "mean_difference": 0.34, "mean_absolute_difference_as_percent_of_the_mean_size": 14.4, "mean_absolute_difference_in_changes_between_members_as_percent_of_their_mean_size": 283.3}, "RPBE against r²SCAN+rVV10": {"on_each_member's_sign": {"agree": 3, "disagree": 0}, "on_each_pair's_order": {"agree": 0, "disagree": 2, "too_close_to_tell": 1}, "mean_difference": -0.00333, "mean_absolute_difference_as_percent_of_the_mean_size": 5.5, "mean_absolute_difference_in_changes_between_members_as_percent_of_their_mean_size": 500.0}}}, {"quantity": "the largest rise on the whole way from the reactants to the products, any desorption included, in eV", "methods_and_checks": ["Plane-wave PAW DFT on slabs in the DFT code, with no zero-point terms. A learned potential proposed the structures, r²SCAN+rVV10 converged them, and any other method is a single point on those. This sort of step hasn't been checked against measurements. Where 17 of our saddles' energies from the gas were set against experiments, mostly for small molecules on silicon and metals, r²SCAN+rVV10 was off by 0.38 eV on average (70% of their mean size), and too low in 16. On the same structures the error was 0.30 eV (55%) in rev-vdW-DF2, 0.28 eV (51%) in RPBE. RPBE has no dispersion term, so can put a state that dispersion binds, as it does a large adsorbed molecule, far too high. The methods' agreement is therefore also counted without it. A value “on a cluster” is a hybrid's on the slab, corrected to the named method on a cluster that is cut from it, and so isn't independent of that hybrid's."], "members": [{"member": "at a surface Ge atom next to Ge", "r²SCAN+rVV10": 2.34, "CCSD(T) on a cluster": 2.74, "HSE06-D3(BJ)": 2.34, "rev-vdW-DF2": 2.27, "RPBE": 2.62, "ωB97M-V": 2.72}, {"member": "at a surface Ge atom next to Si", "r²SCAN+rVV10": 2.35, "CCSD(T) on a cluster": 2.74, "HSE06-D3(BJ)": 2.35, "rev-vdW-DF2": 2.28, "RPBE": 2.63, "ωB97M-V": 2.73}, {"member": "at a surface Si atom", "r²SCAN+rVV10": 2.4, "CCSD(T) on a cluster": 2.63, "HSE06-D3(BJ)": 2.47, "rev-vdW-DF2": 2.29, "RPBE": 2.38, "ωB97M-V": 2.57}], "agreement": {"margin": 0.03, "all methods but CCSD(T) on a cluster and RPBE": {"on_each_member's_sign": {"agree": 3, "disagree": 0}, "on_each_pair's_order": {"agree": 0, "disagree": 2, "too_close_to_tell": 1}}, "all methods": {"on_each_member's_sign": {"agree": 3, "disagree": 0}, "on_each_pair's_order": {"agree": 0, "disagree": 2, "too_close_to_tell": 1}}, "HSE06-D3(BJ) against r²SCAN+rVV10": {"on_each_member's_sign": {"agree": 3, "disagree": 0}, "on_each_pair's_order": {"agree": 2, "disagree": 0, "too_close_to_tell": 1}, "mean_difference": 0.0233, "mean_absolute_difference_as_percent_of_the_mean_size": 1.0, "mean_absolute_difference_in_changes_between_members_as_percent_of_their_mean_size": 116.7}, "rev-vdW-DF2 against r²SCAN+rVV10": {"on_each_member's_sign": {"agree": 3, "disagree": 0}, "on_each_pair's_order": {"agree": 0, "disagree": 0, "too_close_to_tell": 3}, "mean_difference": -0.0833, "mean_absolute_difference_as_percent_of_the_mean_size": 3.5, "mean_absolute_difference_in_changes_between_members_as_percent_of_their_mean_size": 66.7}, "ωB97M-V against r²SCAN+rVV10": {"on_each_member's_sign": {"agree": 3, "disagree": 0}, "on_each_pair's_order": {"agree": 0, "disagree": 2, "too_close_to_tell": 1}, "mean_difference": 0.31, "mean_absolute_difference_as_percent_of_the_mean_size": 13.1, "mean_absolute_difference_in_changes_between_members_as_percent_of_their_mean_size": 350.0}, "CCSD(T) on a cluster against r²SCAN+rVV10": {"on_each_member's_sign": {"agree": 3, "disagree": 0}, "on_each_pair's_order": {"agree": 0, "disagree": 2, "too_close_to_tell": 1}, "mean_difference": 0.34, "mean_absolute_difference_as_percent_of_the_mean_size": 14.4, "mean_absolute_difference_in_changes_between_members_as_percent_of_their_mean_size": 283.3}, "RPBE against r²SCAN+rVV10": {"on_each_member's_sign": {"agree": 3, "disagree": 0}, "on_each_pair's_order": {"agree": 0, "disagree": 2, "too_close_to_tell": 1}, "mean_difference": 0.18, "mean_absolute_difference_as_percent_of_the_mean_size": 8.2, "mean_absolute_difference_in_changes_between_members_as_percent_of_their_mean_size": 500.0}}}, {"quantity": "the saddle's energy from the gas, in eV", "methods_and_checks": ["Plane-wave PAW DFT on slabs in the DFT code, with no zero-point terms. A learned potential proposed the structures, r²SCAN+rVV10 converged them, and any other method is a single point on those. This sort of step hasn't been checked against measurements. Where 17 of our saddles' energies from the gas were set against experiments, mostly for small molecules on silicon and metals, r²SCAN+rVV10 was off by 0.38 eV on average (70% of their mean size), and too low in 16. On the same structures the error was 0.30 eV (55%) in rev-vdW-DF2, 0.28 eV (51%) in RPBE. RPBE has no dispersion term, so can put a state that dispersion binds, as it does a large adsorbed molecule, far too high. The methods' agreement is therefore also counted without it. A value “on a cluster” is a hybrid's on the slab, corrected to the named method on a cluster that is cut from it, and so isn't independent of that hybrid's."], "members": [{"member": "at a surface Ge atom next to Ge", "r²SCAN+rVV10": 2.15, "CCSD(T) on a cluster": 2.48, "HSE06-D3(BJ)": 2.04, "rev-vdW-DF2": 2.08, "RPBE": 2.62, "ωB97M-V": 2.46}, {"member": "at a surface Ge atom next to Si", "r²SCAN+rVV10": 2.16, "CCSD(T) on a cluster": 2.48, "HSE06-D3(BJ)": 2.05, "rev-vdW-DF2": 2.09, "RPBE": 2.63, "ωB97M-V": 2.46}, {"member": "at a surface Si atom", "r²SCAN+rVV10": 2.21, "CCSD(T) on a cluster": 2.37, "HSE06-D3(BJ)": 2.17, "rev-vdW-DF2": 2.09, "RPBE": 2.38, "ωB97M-V": 2.31}], "agreement": {"margin": 0.03, "all methods but CCSD(T) on a cluster and RPBE": {"on_each_member's_sign": {"agree": 3, "disagree": 0}, "on_each_pair's_order": {"agree": 0, "disagree": 2, "too_close_to_tell": 1}}, "all methods": {"on_each_member's_sign": {"agree": 3, "disagree": 0}, "on_each_pair's_order": {"agree": 0, "disagree": 2, "too_close_to_tell": 1}}, "HSE06-D3(BJ) against r²SCAN+rVV10": {"on_each_member's_sign": {"agree": 3, "disagree": 0}, "on_each_pair's_order": {"agree": 2, "disagree": 0, "too_close_to_tell": 1}, "mean_difference": -0.0867, "mean_absolute_difference_as_percent_of_the_mean_size": 4.0, "mean_absolute_difference_in_changes_between_members_as_percent_of_their_mean_size": 116.7}, "rev-vdW-DF2 against r²SCAN+rVV10": {"on_each_member's_sign": {"agree": 3, "disagree": 0}, "on_each_pair's_order": {"agree": 0, "disagree": 0, "too_close_to_tell": 3}, "mean_difference": -0.0867, "mean_absolute_difference_as_percent_of_the_mean_size": 4.0, "mean_absolute_difference_in_changes_between_members_as_percent_of_their_mean_size": 83.3}, "ωB97M-V against r²SCAN+rVV10": {"on_each_member's_sign": {"agree": 3, "disagree": 0}, "on_each_pair's_order": {"agree": 0, "disagree": 2, "too_close_to_tell": 1}, "mean_difference": 0.237, "mean_absolute_difference_as_percent_of_the_mean_size": 10.9, "mean_absolute_difference_in_changes_between_members_as_percent_of_their_mean_size": 350.0}, "CCSD(T) on a cluster against r²SCAN+rVV10": {"on_each_member's_sign": {"agree": 3, "disagree": 0}, "on_each_pair's_order": {"agree": 0, "disagree": 2, "too_close_to_tell": 1}, "mean_difference": 0.27, "mean_absolute_difference_as_percent_of_the_mean_size": 12.4, "mean_absolute_difference_in_changes_between_members_as_percent_of_their_mean_size": 283.3}, "RPBE against r²SCAN+rVV10": {"on_each_member's_sign": {"agree": 3, "disagree": 0}, "on_each_pair's_order": {"agree": 0, "disagree": 2, "too_close_to_tell": 1}, "mean_difference": 0.37, "mean_absolute_difference_as_percent_of_the_mean_size": 17.0, "mean_absolute_difference_in_changes_between_members_as_percent_of_their_mean_size": 500.0}}}, {"quantity": "the adsorption energy, in eV", "methods_and_checks": ["Plane-wave PAW DFT on slabs in the DFT code, with no zero-point terms. A learned potential proposed the structures, r²SCAN+rVV10 converged them, and any other method is a single point on those. This sort of step hasn't been checked against measurements. Where 17 of our saddles' energies from the gas were set against experiments, mostly for small molecules on silicon and metals, r²SCAN+rVV10 was off by 0.38 eV on average (70% of their mean size), and too low in 16. On the same structures the error was 0.30 eV (55%) in rev-vdW-DF2, 0.28 eV (51%) in RPBE. RPBE has no dispersion term, so can put a state that dispersion binds, as it does a large adsorbed molecule, far too high. The methods' agreement is therefore also counted without it. A value “on a cluster” is a hybrid's on the slab, corrected to the named method on a cluster that is cut from it, and so isn't independent of that hybrid's."], "members": [{"member": "at a surface Ge atom next to Ge", "r²SCAN+rVV10": -0.19, "CCSD(T) on a cluster": -0.26, "HSE06-D3(BJ)": -0.29, "rev-vdW-DF2": -0.19, "RPBE": 0.19, "ωB97M-V": -0.26}, {"member": "at a surface Ge atom next to Si", "r²SCAN+rVV10": -0.19, "CCSD(T) on a cluster": -0.26, "HSE06-D3(BJ)": -0.29, "rev-vdW-DF2": -0.19, "RPBE": 0.18, "ωB97M-V": -0.27}, {"member": "at a surface Si atom", "r²SCAN+rVV10": -0.19, "CCSD(T) on a cluster": -0.26, "HSE06-D3(BJ)": -0.3, "rev-vdW-DF2": -0.2, "RPBE": 0.18, "ωB97M-V": -0.27}], "agreement": {"margin": 0.03, "all methods but CCSD(T) on a cluster and RPBE": {"on_each_member's_sign": {"agree": 3, "disagree": 0}, "on_each_pair's_order": {"agree": 0, "disagree": 0, "too_close_to_tell": 3}}, "all methods": {"on_each_member's_sign": {"agree": 0, "disagree": 3}, "on_each_pair's_order": {"agree": 0, "disagree": 0, "too_close_to_tell": 3}}, "HSE06-D3(BJ) against r²SCAN+rVV10": {"on_each_member's_sign": {"agree": 3, "disagree": 0}, "on_each_pair's_order": {"agree": 0, "disagree": 0, "too_close_to_tell": 3}, "mean_difference": -0.103, "mean_absolute_difference_as_percent_of_the_mean_size": 54.4, "mean_absolute_difference_in_changes_between_members_as_percent_of_their_mean_size": null}, "rev-vdW-DF2 against r²SCAN+rVV10": {"on_each_member's_sign": {"agree": 3, "disagree": 0}, "on_each_pair's_order": {"agree": 0, "disagree": 0, "too_close_to_tell": 3}, "mean_difference": -0.00333, "mean_absolute_difference_as_percent_of_the_mean_size": 1.8, "mean_absolute_difference_in_changes_between_members_as_percent_of_their_mean_size": null}, "ωB97M-V against r²SCAN+rVV10": {"on_each_member's_sign": {"agree": 3, "disagree": 0}, "on_each_pair's_order": {"agree": 0, "disagree": 0, "too_close_to_tell": 3}, "mean_difference": -0.0767, "mean_absolute_difference_as_percent_of_the_mean_size": 40.4, "mean_absolute_difference_in_changes_between_members_as_percent_of_their_mean_size": null}, "CCSD(T) on a cluster against r²SCAN+rVV10": {"on_each_member's_sign": {"agree": 3, "disagree": 0}, "on_each_pair's_order": {"agree": 0, "disagree": 0, "too_close_to_tell": 3}, "mean_difference": -0.07, "mean_absolute_difference_as_percent_of_the_mean_size": 36.8, "mean_absolute_difference_in_changes_between_members_as_percent_of_their_mean_size": null}, "RPBE against r²SCAN+rVV10": {"on_each_member's_sign": {"agree": 0, "disagree": 3}, "on_each_pair's_order": {"agree": 0, "disagree": 0, "too_close_to_tell": 3}, "mean_difference": 0.373, "mean_absolute_difference_as_percent_of_the_mean_size": 196.5, "mean_absolute_difference_in_changes_between_members_as_percent_of_their_mean_size": null}}}, {"quantity": "the reaction energy, in eV", "methods_and_checks": ["Plane-wave PAW DFT on slabs in the DFT code, with no zero-point terms. A learned potential proposed the structures, r²SCAN+rVV10 converged them, and any other method is a single point on those. This sort of step hasn't been checked against measurements. Where 17 of our saddles' energies from the gas were set against experiments, mostly for small molecules on silicon and metals, r²SCAN+rVV10 was off by 0.38 eV on average (70% of their mean size), and too low in 16. On the same structures the error was 0.30 eV (55%) in rev-vdW-DF2, 0.28 eV (51%) in RPBE. RPBE has no dispersion term, so can put a state that dispersion binds, as it does a large adsorbed molecule, far too high. The methods' agreement is therefore also counted without it. A value “on a cluster” is a hybrid's on the slab, corrected to the named method on a cluster that is cut from it, and so isn't independent of that hybrid's."], "members": [{"member": "at a surface Ge atom next to Ge", "r²SCAN+rVV10": -0.29, "CCSD(T) on a cluster": -0.28, "HSE06-D3(BJ)": -0.39, "rev-vdW-DF2": -0.33, "RPBE": -0.1, "ωB97M-V": -0.24}, {"member": "at a surface Ge atom next to Si", "r²SCAN+rVV10": -0.29, "CCSD(T) on a cluster": -0.28, "HSE06-D3(BJ)": -0.39, "rev-vdW-DF2": -0.33, "RPBE": -0.1, "ωB97M-V": -0.24}, {"member": "at a surface Si atom", "r²SCAN+rVV10": -0.17, "CCSD(T) on a cluster": -0.14, "HSE06-D3(BJ)": -0.28, "rev-vdW-DF2": -0.21, "RPBE": 0.02, "ωB97M-V": -0.09}], "agreement": {"margin": 0.03, "all methods but CCSD(T) on a cluster and RPBE": {"on_each_member's_sign": {"agree": 3, "disagree": 0}, "on_each_pair's_order": {"agree": 2, "disagree": 0, "too_close_to_tell": 1}}, "all methods": {"on_each_member's_sign": {"agree": 2, "disagree": 0, "too_close_to_tell": 1}, "on_each_pair's_order": {"agree": 2, "disagree": 0, "too_close_to_tell": 1}}, "HSE06-D3(BJ) against r²SCAN+rVV10": {"on_each_member's_sign": {"agree": 3, "disagree": 0}, "on_each_pair's_order": {"agree": 2, "disagree": 0, "too_close_to_tell": 1}, "mean_difference": -0.103, "mean_absolute_difference_as_percent_of_the_mean_size": 41.3, "mean_absolute_difference_in_changes_between_members_as_percent_of_their_mean_size": 8.3}, "rev-vdW-DF2 against r²SCAN+rVV10": {"on_each_member's_sign": {"agree": 3, "disagree": 0}, "on_each_pair's_order": {"agree": 2, "disagree": 0, "too_close_to_tell": 1}, "mean_difference": -0.04, "mean_absolute_difference_as_percent_of_the_mean_size": 16.0, "mean_absolute_difference_in_changes_between_members_as_percent_of_their_mean_size": 0.0}, "ωB97M-V against r²SCAN+rVV10": {"on_each_member's_sign": {"agree": 3, "disagree": 0}, "on_each_pair's_order": {"agree": 2, "disagree": 0, "too_close_to_tell": 1}, "mean_difference": 0.06, "mean_absolute_difference_as_percent_of_the_mean_size": 24.0, "mean_absolute_difference_in_changes_between_members_as_percent_of_their_mean_size": 25.0}, "CCSD(T) on a cluster against r²SCAN+rVV10": {"on_each_member's_sign": {"agree": 3, "disagree": 0}, "on_each_pair's_order": {"agree": 2, "disagree": 0, "too_close_to_tell": 1}, "mean_difference": 0.0167, "mean_absolute_difference_as_percent_of_the_mean_size": 6.7, "mean_absolute_difference_in_changes_between_members_as_percent_of_their_mean_size": 16.7}, "RPBE against r²SCAN+rVV10": {"on_each_member's_sign": {"agree": 2, "disagree": 0, "too_close_to_tell": 1}, "on_each_pair's_order": {"agree": 2, "disagree": 0, "too_close_to_tell": 1}, "mean_difference": 0.19, "mean_absolute_difference_as_percent_of_the_mean_size": 76.0, "mean_absolute_difference_in_changes_between_members_as_percent_of_their_mean_size": 0.0}}}]}